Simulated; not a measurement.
{"formula": "Y2SeF4", "space_group": "R-3m", "property": "relaxed structure and formation energy", "method": {"name": "r²SCAN", "program": "dft", "known_error": "On oxides and halides in our tests, it missed measured formation enthalpies by 0.07 eV per atom and volumes by 1% on average. Its competing phases and elements may have used one too. Put on one zero, their energies agreed within 0.13 meV per atom in nine of ten, but about one magnetic run in fifty ended in another state."}, "notes": ["A learned potential took the relaxation's first steps, and DFT finished it. No distortion of lower symmetry was looked for, except any that an order of spins or orbitals brings, so the crystal may be unstable against one.", "The hull is built from a list of measured and predicted phases of these elements, in the same method. Most of those were relaxed by a learned potential and then loosely by DFT, which in a few left the potential's cell as it was.", "In our tests the cohesive energies of 22 transition metals missed by 0.4 eV per atom on average, and a compound carries its elements' errors in proportion.", "A label such as F1 counts that element's sites, in the structure's order.", "The formation energy is relative to hcp Y (ferromagnetic in r²SCAN, unlike the real metal; the moments lower that metal by about 40 meV per Y atom), trigonal Se and F₂ molecules.", "Our list of phases has no other structure of this formula, so none was compared.", "The gap of a halide in r²SCAN is typically 25 to 35% too narrow, by our tests."], "structure": {"cell": {"a": 3.949, "c": 22.262}, "sites": [["Y", "6c", 0, 0, 0.2418], ["Se", "3a", 0, 0, 0], ["F", "6c", 0, 0, 0.1401], ["F", "6c", 0, 0, 0.4315]], "relaxed_in": "r²SCAN", "before_relaxation": {"source": "a guess, made by putting other elements into another crystal's structure, and relaxing or resizing it with learned potentials", "space_group": "R-3m", "cell": {"a": 3.961, "c": 22.312}, "sites": [["Y", "6c", 0, 0, 0.2419], ["Se", "3a", 0, 0, 0], ["F", "6c", 0, 0, 0.1401], ["F", "6c", 0, 0, 0.4308]]}}, "values": {"formation_energy_eV_per_atom": -3.919, "energy_above_hull_meV_per_atom": 22, "cohesive_energy_eV_per_atom": 5.96, "band_gap_eV": 3.76, "gap_is_direct": true, "least_direct_gap_eV": 3.76, "density_g_per_cm3": 5.52, "volume_Å3_per_atom": 14.31, "magnetic_order": "none", "dimensions_of_bonding": 3, "is_polar": false, "nearest_neighbours_Å": {"Y–F": 2.26, "Y–Se": 3.06}, "neighbours": {"Y": "7 F (1 at 2.26, 3 at 2.28 and 3 at 2.52 Å) and 3 Se at 3.06 Å", "Se": "6 Y at 3.06 Å", "F1": "4 Y (1 at 2.26 and 3 at 2.52 Å)", "F2": "3 Y at 2.28 Å"}, "shortest_distances_of_other_pairs_Å": {"Y–Y": 3.95}, "lowest_mixture_of_other_formulas": [{"formula": "YF3", "space_group": "Pnma", "share_of_atoms": 0.762, "formation_energy_eV_per_atom": -4.486, "structure_is_from": "the Materials Project"}, {"formula": "Y2Se3", "space_group": "Fddd", "share_of_atoms": 0.238, "formation_energy_eV_per_atom": -2.198, "structure_is_from": "the Materials Project"}], "energy_above_that_mixture_meV_per_atom": 22}, "notes_on_the_results": {"notes": ["Through its 3 Se and 7 F, Y shares faces with 6 Y, edges with 6 Y, and corners with 3 Y.", "The relaxed crystal is itself among the listed phases, one built by analogy with a form of Ce₂SeF₄.", "No moments survive from a start with parallel spins.", "The band gap is direct, at the zone-boundary point k = (0, 0, 1.5). Here k is in the reciprocal axes of the conventional cell."]}, "run_times": {"relaxation_and_ground_state": ["The learned potential PET-MAD, first guess at the structure, which DFT may not use (7 atoms): 14 s on 4 vCPUs (AMD EPYC).", "r²SCAN single point, 2 runs (7 atoms): 8 s (100 k-points, spin-polarised) and 8 s (400 k-points) on 4 vCPUs (AMD EPYC).", "r²SCAN relaxation (7 atoms, 100 k-points, 6 steps): 10 s on 4 vCPUs (AMD EPYC).", "r²SCAN single point with band energies, 2 runs (7 atoms, 100 k-points): 6 s (bands at 8 k-points) and 15 s (bands at 80 k-points) on 4 vCPUs (AMD EPYC).", "Together these used 4.1 vCPU-minutes."]}}